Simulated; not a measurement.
{"formula": "NaCaBiCl6", "space_group": "P-31c", "property": "relaxed structure and formation energy", "method": {"name": "r²SCAN+rVV10", "program": "dft"}, "notes": ["A learned potential took the relaxation's first steps, and DFT finished it. No distortion of lower symmetry was looked for, except any that an order of spins or orbitals brings, so the crystal may be unstable against one.", "The values with spin–orbit coupling rest on a further run, with no atom moved. All the others leave it out. In our tests on four compounds of Pb, formation energies lay 0.12 eV per atom below measured enthalpies on average without the coupling, and 0.03 below with it.", "The hull is built from a list of measured and predicted phases of these elements, in the same method. Most of those were relaxed by a learned potential and then loosely by DFT, which in a few left the potential's cell as it was.", "Without spin–orbit coupling, which lowers free atoms of Tl, Pb, Bi and Po, the cohesive energy is too high.", "The formation energy is relative to bcc Na, fcc Ca, rhombohedral Bi and Cl₂ molecules.", "Our list of phases has no other structure of this formula, so none was compared.", "Without spin–orbit coupling, the gap in r²SCAN+rVV10 of a compound of Pb, Bi or Po can be far wider than the real one, as it is in PbTe and Bi₂Te₃.", "With spin–orbit coupling a gap in r²SCAN+rVV10 is usually too narrow, so it needn't be nearer the real one than the gap without."], "structure": {"cell": {"a": 6.937, "c": 11.981}, "sites": [["Na", "2b", 0, 0, 0], ["Ca", "2c", "1/3", "2/3", 0.25], ["Bi", "2d", "2/3", "1/3", 0.25], ["Cl", "12i", 0.0006, 0.3448, 0.6251]], "relaxed_in": "r²SCAN+rVV10", "before_relaxation": {"source": "a calculated one from the Alexandria database", "space_group": "P-31c", "cell": {"a": 7.048, "c": 12.565}, "sites": [["Na", "2b", 0, 0, 0], ["Ca", "2c", "1/3", "2/3", 0.25], ["Bi", "2d", "2/3", "1/3", 0.25], ["Cl", "12i", 0.0018, 0.3502, 0.6293]]}}, "values": {"formation_energy_eV_per_atom": -1.953, "energy_above_hull_meV_per_atom": 8, "cohesive_energy_eV_per_atom": 3.48, "band_gap_eV": 4.53, "gap_is_direct": false, "least_direct_gap_eV": 4.57, "density_g_per_cm3": 3.22, "volume_Å3_per_atom": 27.74, "magnetic_order": "none", "formation_energy_with_spin_orbit_eV_per_atom": -1.903, "band_gap_with_spin_orbit_eV": 3.47, "least_direct_gap_with_spin_orbit_eV": 3.5, "dimensions_of_bonding": 3, "is_polar": false, "nearest_neighbours_Å": {"Bi–Cl": 2.72, "Ca–Cl": 2.73, "Na–Cl": 2.82}, "neighbours": {"Na": "6 Cl at 2.82 Å [NaCl₆ octahedron, angles 86 to 94°]", "Ca": "6 Cl at 2.73 Å [CaCl₆ octahedron, angles 85 to 93°]", "Bi": "6 Cl at 2.72 Å [BiCl₆ octahedron, angles 85 to 93°]", "Cl": "1 Bi at 2.72 Å, 1 Ca at 2.73 Å and 1 Na at 2.82 Å"}, "lowest_mixture_of_other_formulas": [{"formula": "NaBiCl4", "space_group": "P-1", "share_of_atoms": 0.667, "formation_energy_eV_per_atom": -1.537, "structure_is_from": "our own calculations"}, {"formula": "CaCl2", "space_group": "Pbca", "share_of_atoms": 0.333, "formation_energy_eV_per_atom": -2.808, "structure_is_by_analogy": true}], "energy_above_that_mixture_meV_per_atom": 8}, "notes_on_the_results": {"notes": ["Through its 6 Cl, Na shares corners with 6 Ca and 6 Bi. Through its 6 Cl, Ca shares edges with 3 Bi, and corners with 6 Na. Through its 6 Cl, Bi shares edges with 3 Ca, and corners with 6 Na.", "The CaCl₂ in the mixture lies 10 meV per atom below a measured form, which is in space group Pnnm (COD 1011280).", "The relaxed crystal is itself among the listed phases, one from Alexandria.", "No moments survive from a start with parallel spins.", "The band gap is indirect, from a point near k = (0.3, −0.15, 0.25) to Γ. The least direct gap lies at a point near k = (0, 0, 0.33). Here k is in the reciprocal axes of the conventional cell."], "on_the_method": {"known_error": "On compounds with a large volume per atom in our tests, it missed measured formation enthalpies by 0.06 eV per atom and volumes by 1.7% on average. Its competing phases and elements may have used any of our builds. Put on one zero, their energies agreed within 0.13 meV per atom in nine of ten, but about one magnetic run in fifty ended in another state."}}, "run_times": {"relaxation_and_ground_state": ["The learned potential PET-MAD, first guess at the structure, which DFT may not use (18 atoms): 10 s on 4 vCPUs (AMD EPYC).", "r²SCAN+rVV10 single point, 3 runs (18 atoms): from 13 s (18 k-points) to 28 s (32 k-points, spin-polarised) on 4 vCPUs (Intel Xeon), summing to 66 s.", "r²SCAN+rVV10 relaxation (18 atoms, 32 k-points, 5 steps): 16 s on 16 vCPUs (Intel Xeon).", "r²SCAN+rVV10 single point with band energies, 2 runs (18 atoms, 32 k-points): 10 s (bands at 25 k-points) and 13 s (bands at 21 k-points) on 16 vCPUs (Intel Xeon).", "r²SCAN+rVV10+SOC single point with band energies, 2 runs (18 atoms, 18 k-points): 27 s (bands at 11 k-points) and 30 s (with a search for the band edges over many further k-points) on 16 vCPUs (Intel Xeon).", "Together these used 31 vCPU-minutes."]}}